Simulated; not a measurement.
{"property": "XPS core-level shifts at a defect", "host": "diamond", "formula": "C", "space_group": "Fd-3m", "defect": "S on a site of C", "symbol": "S_C(+2)", "charge": 2, "series": ["Core-level shifts of the host's atoms around a guest on a site of C in diamond"], "method": "Every value is calculated by DFT, and not measured, in the plane-wave PAW program VASP 6.6.1. The cell has 216 sites, on a lattice from r²SCAN in our DFT code, with one mean-value k-point, a cutoff of 410 eV and the PAW files C and S_GW. The start is the lowest state of this charge in an earlier search of many sites, shapes and spins, in r²SCAN and HSE06. Its relaxation is in the meta-GGA r²SCAN, as a closed shell. That state's bonds, charges and core levels are used to choose at most three atoms, within 5.5 Å of the defect. On that structure, r²SCAN, the screened hybrid HSE06 and the GGA PBEsol give each one's binding energy as the difference of two total energies (ΔSCF), without and with a whole core hole. Its electron leaves the cell, the valence electrons relax, and the atoms and the other core electrons are held. The hole has no spin, and there is no spin–orbit coupling. Such an energy holds a constant of the PAW file, so only its shift is given, from a reference in the same supercell. Our own code aligns each cell with the perfect one by its far atoms' core levels, and takes out the potential of a charged defect's images, as Kumagai and Oba's point charges (Phys. Rev. B 89, 195205) in the crystal's calculated static permittivity. The warm-ups start from neutral atoms' density, which in a charged cell draws a harmless warning from VASP's mixer (BRMIX).", "definitions": "A positive shift is to a higher binding energy. It's that between two peaks of one sample, with one Fermi level, in the limit of few defects. A defect that moves the Fermi level also moves all the peaks together, which isn't counted. A charged defect's own potential is counted, with no screening by free carriers or by a nearby defect of the other sign. The initial-state part is from the Kohn–Sham core level in the ground state, and the screening part is the rest, which is negative where the electrons screen the hole better than at the reference. The final state is the one that an SCF with a closed shell reached, and there are no satellites, widths or intensities. Few atoms lie beside a dilute defect, so a shift doesn't show that its peak could be seen. A small v is a vacancy.", "lab_check": "This method missed its lab check, whose mark was a mean miss of 25%. On 36 shifts of a host's atom with one or two known bonds changed, r²SCAN's mean miss was 0.63 eV, or 56% of the measured shifts' mean size (59% in HSE06 and 52% in PBEsol). Of the 34 that were measured at 0.3 eV or more, it gave 33 the right sign and 1 almost no shift, but it gave the smaller shift of Si–H in silicon the wrong sign. All are lines of O, C, Si, Ge or As, so no metal's line was checked, and none was measured at a lone defect in a bulk crystal. They are of the same bond at a surface, at an interface or in a film, where its strain, screening and charge differ. Our shift was too large in 13 of the 14 where our defect was charged (mostly O–H), and too small in 15 of the 22 where it was neutral. On 6 shifts between two forms of a guest, mostly in heavily doped or implanted samples, r²SCAN's mean miss was 2.55 eV (89%), with every sign right. Most of that miss is from two shifts in SiO₂ between forms of opposite charge, which it made about 2.5 times too large.", "known_error": "In our tests in r²SCAN, a cell about twice as large moved 35 shifts at 16 charged defects by a mean 0.02 eV (1.5% of their mean size) and at most 0.08, and 12 shifts at 6 neutral ones by a mean 0.04 eV (6%) and at most 0.15, at a deep defect in silicon. A cutoff of 600 eV with harder PAW files for the light elements moved 20 shifts by a mean 0.01 eV (0.7%). Like atoms' core levels in the perfect cells differ by up to 0.04 eV, and mostly by under 0.01, so a shift of under 0.1 eV means little. Searching 61 defects again, with three times the random moves, found a lower state at 7 of their 183 stable charges (4%).", "notes": ["S's own line isn't given, as this defect is the reference for S's other forms in this crystal.", "With one k-point, atoms that should be alike beside a deep defect in silicon can differ in their places and shifts, and the most shifted of them is the one given. This host has shown the same error."], "lines": [{"line": "C 1s", "atom": "C5", "which": "the C whose bonds the defect changes most, or one of several such, which is on or near a site of its own, 1.7 Å from the nearest part of the defect", "neighbours_in_r²SCAN": "3 C at 1.54 Å and 1 S at 1.70 Å", "against": "the line of C in the perfect crystal", "shift_eV": {"r²SCAN": 2.85, "HSE06": 2.93, "PBEsol": 2.82}, "agreement_between_methods": "The three methods agree on the sign. They span 0.11 eV, or 4% of their mean size.", "parts_in_r²SCAN_eV": {"initial_state": 2.98, "screening": -0.13}, "alignment_and_images_included_in_r²SCAN_eV": 1.35, "reference_sites_in_r²SCAN": [{"neighbours": "4 C at 1.54 Å"}]}], "structure_in_r²SCAN": {"shape": "One S lies on a 4-fold site of C, with 4 C at 1.70 Å.", "largest_force_eV_per_Å": 0.01, "triplet_above_the_closed_shell_at_this_structure_and_k_point_eV": 3.45, "nearest_and_most_shifted_atoms": {"columns": "atom, x, y and z (Å from the defect's middle), and initial-state shift (eV; C 1s) from its own site in the perfect crystal, or for one of the defect's own atoms from its reference", "rows": ["S1 0.000 0.000 0.000 –", "C2 0.978 0.979 0.979 +2.97", "C3 -0.979 0.979 -0.978 +2.97", "C4 -0.979 -0.978 0.980 +2.97", "C5 0.979 -0.979 -0.979 +2.98", "C6 -0.007 -1.811 -1.811 +2.00", "C7 1.812 -1.811 0.007 +2.00", "C8 1.812 0.007 -1.811 +2.00", "C9 -1.812 -0.005 -1.811 +1.99", "C10 0.005 1.813 -1.811 +1.99", "C11 1.811 1.813 -0.005 +1.99", "C12 -1.812 -1.811 -0.005 +1.99", "C13 1.811 -0.005 1.813 +1.99", "C14 0.005 -1.811 1.813 +1.99", "C15 -1.813 1.813 0.007 +2.00", "C16 -0.007 1.813 1.813 +2.00"]}, "primitive_cell_Å": ["0.0000 1.7799 -1.7799", "-1.7799 -1.7799 0.0000", "0.0000 1.7799 1.7799"], "supercell_matrix": [[-3, 0, 3], [-3, 0, -3], [-3, -6, -3]], "nearest_image_Å": 10.7}, "run_times": ["r²SCAN relaxation in VASP, with core levels and a triplet's single point (216 atoms): 302 s on 16 vCPUs (Intel Xeon).", "r²SCAN relaxation of the perfect cell in VASP, with core levels and Bader charges (216 atoms): 156 s on 16 vCPUs (AMD EPYC).", "r²SCAN single point in VASP, and its Bader charges in critic2 (216 atoms): 141 s on 16 vCPUs (AMD EPYC).", "r²SCAN single points without a core hole and with each, in VASP, from a semilocal warm-up, 2 runs (216 atoms): 201 to 219 s each on 16 vCPUs (AMD EPYC).", "HSE06 single point without a core hole, in VASP, from a semilocal warm-up, 2 runs (216 atoms): 378 to 385 s each on 16 vCPUs (AMD EPYC, Intel Xeon).", "HSE06 single point with a core hole, in VASP, from a semilocal warm-up, 2 runs (216 atoms): 295 to 319 s each on 16 vCPUs (AMD EPYC, Intel Xeon).", "PBEsol single points without a core hole and with each, in VASP, from a semilocal warm-up, 2 runs (216 atoms): 141 to 156 s each on 16 vCPUs (AMD EPYC).", "PBEsol single point without a core hole, in VASP, from a semilocal warm-up (216 atoms): 80 s on 16 vCPUs (AMD EPYC)."]}